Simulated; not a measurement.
{"formula": "Mg6ZnIn3", "space_group": "P2_1/m", "property": "Bader charges", "method": {"name": "r²SCAN, with Bader's analysis of the density", "program": "our DFT code", "known_error": "In our tests on over 100 crystals, our DFT code's and VASP's mean charges of an element differed by 0.01 e in the median, and by about 0.3 e at most, in perchlorates, where our DFT code's match a calculation with all the electrons."}, "notes": ["Sites are numbered by element in the order of the structure's list, and are given only where an element's atoms differ by 0.05 e or more.", "A Bader charge is not an oxidation state: in a salt it's usually smaller, and in an alloy it also counts how the atoms share the space.", "Our own script averages the atoms' charges, and gives any maximum of the density on a bond between two like atoms of a non-metal or metalloid to those atoms.", "Electrons between the atoms, as in an electride, count as an atom's unless the density has a maximum there."], "values": {"mean_charges_e": {"Mg": 1.33, "Zn": -1.74, "In": -2.07}, "charges_of_unlike_sites_e": {"Mg1": 1.4, "Mg2": 1.39, "Mg3": 1.11, "Mg4": 1.34, "Mg5": 1.37, "Mg6": 1.35, "In1": -1.51, "In2": -2.82, "In3": -1.89}, "mean_basin_volumes_Å3": {"Mg": 9.0, "Zn": 33.4, "In": 42.7}}, "structure": {"cell": {"a": 8.321, "b": 5.116, "c": 10.994, "beta": 112.94}, "sites": [["Mg", "2e", 0.0353, 0.25, 0.4291], ["Mg", "2e", 0.2585, 0.25, 0.0237], ["Mg", "2e", 0.3422, 0.25, 0.333], ["Mg", "2e", 0.429, 0.25, 0.6425], ["Mg", "2e", 0.6362, 0.25, 0.2072], ["Mg", "2e", 0.8221, 0.25, 0.8323], ["Zn", "2e", 0.5379, 0.25, 0.9254], ["In", "2e", 0.1265, 0.25, 0.7293], ["In", "2e", 0.7242, 0.25, 0.5239], ["In", "2e", 0.953, 0.25, 0.1267]], "relaxed_in": "r²SCAN", "starting_structure": "a calculated one from the Alexandria database"}, "ground_state": {"method": "r²SCAN", "program": "our DFT code", "energy_above_hull_meV_per_atom": 49, "magnetic_order": "none"}, "run_times": {"this_property": ["Our DFT code, r²SCAN single point with Bader charges (20 atoms, 200 k-points): 16 s on 16 vCPUs (AMD EPYC)."]}}